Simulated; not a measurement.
{"formula": "Tl2AgCuCl6", "space_group": "I4/mmm", "property": "a calculation that gave no result", "of": {"calculation": "the spins' linear response", "settings": {"transition": "Néel", "functional": "r2SCAN"}}, "method": {"name": "the spins' linear response, for the crystal as relaxed in r²SCAN+U+rVV10 (U = 3 eV on Cu)", "program": "dft"}, "notes": ["The remaining notes are on the crystal's structure and ground state.", "r²SCAN+U+rVV10 can choose the wrong magnetic order, or give one to a crystal that really has none."], "caution": "The crystal's structure or ground state is in some doubt; see the notes after the results.", "structure": {"cell": {"a": 6.899, "c": 10.056}, "sites": [["Tl", "4d", 0, 0.5, 0.25], ["Ag", "2a", 0, 0, 0], ["Cu", "2b", 0, 0, 0.5], ["Cl", "4e", 0, 0, 0.241], ["Cl", "8h", 0.2658, 0.2658, 0]], "relaxed_in": "r²SCAN+U+rVV10 (U = 3 eV on Cu)", "starting_structure": "a calculated one from the Alexandria database"}, "ground_state": {"method": "r²SCAN+U+rVV10", "program": "dft", "energy_above_hull_meV_per_atom": 28, "magnetic_order": "antiferromagnetic"}, "notes_on_the_results": {"notes": ["The calculation in r²SCAN gave no ordering temperature. The response leaves out the U with which the crystal was relaxed. In this calculation the moments die, so there is nothing to couple.", "The remaining notes are on the crystal's structure and ground state.", "In its magnetic order, a distortion strains the crystal by up to 0.8% and shifts atoms by up to 0.04 Å, which is averaged out in the structure that is given.", "The crystal comes out as a metal with its U, which suits insulators: a U favours moments, and an order of charges or orbitals that would open a gap can be missed."]}, "run_times": {"this_calculation": ["r²SCAN single point (20 atoms, 32 k-points, spin-polarised, light settings): 2.9 min on 4 vCPUs (Intel Xeon)."]}}